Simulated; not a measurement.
{"formula": "Fe2O3", "space_group": "Pbcn", "property": "dielectric response", "method": {"name": "PBEsol+U (U = 3.5 eV on Fe) perturbation theory, at 0 K, in its magnetic order", "program": "dft", "known_error": "In our tests of PBEsol on magnetic insulators, nearly all with a U, the electronic permittivity was typically 17% above the measured one (17 crystals, whose mean errors ran from 5 to 40%), and the static one typically 15% off, mostly too high, and at worst by about 43% (19, many measured at room temperature)."}, "notes": ["The indices and the reflectance, at normal incidence, hold well below the gap and above the vibrations, and the polarisability is by Clausius and Mossotti's relation. A single permittivity is a mean over directions, and the single index and the reflectance follow from the mean electronic permittivity. The principal indices are listed lowest first, and the birefringence is their spread.", "Tensors have x along a and y in the plane of a and b, and a Born tensor is that of the atom at its site's listed position, with a row for each direction of the field. An element's sites are numbered in the structure's order.", "The listed frequencies are harmonic, at Γ and transverse, with each degenerate set given once. Stability away from Γ wasn't calculated.", "The remaining notes are on the crystal's structure and ground state.", "A real form can lie above another if it is made at high pressure or temperature. DFT can also misrank two forms, as r²SCAN puts rutile above anatase, and hcp Co above bcc.", "In our tests on oxides, the gap in r²SCAN with a U missed measured ones by 0.5 eV on average, and was about as often too wide as too narrow.", "r²SCAN+U can choose the wrong magnetic order, or give one to a crystal that really has none."], "structure": {"cell": {"a": 7.423, "b": 5.07, "c": 5.242}, "sites": [["Fe", "8d", 0.113, 0.2479, 0.0274], ["O", "4c", 0, 0.9527, 0.25], ["O", "8d", 0.1538, 0.393, 0.4001]], "relaxed_in": "r²SCAN+U (U = 2.5 eV on Fe)", "starting_structure": "a calculated one from the Materials Project"}, "values": {"static_permittivity": 31.7, "electronic_permittivity": 9.54, "ionic_permittivity": 22.2, "refractive_index": 3.09, "principal_refractive_indices": [2.985, 3.053, 3.222], "birefringence": 0.237, "reflectance_below_the_gap": 0.261, "electronic_polarisability_Å3_per_formula_unit": 8.64, "static_permittivity_tensor": [[35.2, 0, 0], [0, 32.9, 0], [0, 0, 27.0]], "electronic_permittivity_tensor": [[9.32, 0, 0], [0, 10.4, 0], [0, 0, 8.91]], "born_charges_e": [{"site": "Fe", "mean": 4.03, "tensor": [[4.02, 0.07, -0.21], [0.19, 4.37, 0.33], [-0.31, 0.27, 3.71]]}, {"site": "O1", "mean": -2.64, "tensor": [[-2.03, 0, -0.34], [0, -3.1, 0], [-0.31, 0, -2.78]]}, {"site": "O2", "mean": -2.71, "tensor": [[-3.0, 0.25, -0.46], [0.05, -2.82, -0.44], [-0.16, -0.46, -2.31]]}], "infrared_active_frequencies_cm-1": [122, 131, 212, 232, 239, 263, 272, 292, 293, 346, 356, 402, 402, 437, 443, 460, 508, 529, 560, 561], "permittivity_that_each_adds": [0.91, 0.28, 0.5, 0.22, 1.4, 2.7, 5.67, 5.44, 1.09, 0.28, 0.62, 0.03, 0.6, 0.84, 1.27, 0.0, 0.14, 0.0, 0.0, 0.16], "other_optical_frequencies_cm-1": [150, 154, 159, 164, 184, 195, 205, 209, 216, 235, 251, 251, 254, 264, 280, 285, 297, 320, 342, 368, 373, 387, 393, 404, 405, 411, 415, 451, 471, 505, 523, 530, 555, 589, 593, 635, 635], "highest_polar_longitudinal_frequency_cm-1": 611}, "measured": ["Measured on Fe2O3 (α, R-3c): electronic permittivity 6.7 (along c, 298 K, infrared-active phonon modes).", "Measured on Fe2O3 (α, R-3c): electronic permittivity 7 (in the basal plane, 298 K, infrared-active phonon modes).", "Measured on Fe2O3 (corundum-type alpha, R-3c): highest zone-centre phonon 614 cm⁻¹ (powder, Raman).", "Measured on Fe2O3 (corundum-type alpha, R-3c): highest zone-centre phonon 610 cm⁻¹ (powder, Raman spectroscopy).", "Measured on Fe2O3 (hematite, R-3c): refractive index 3.22 (at 589 nm).", "Measured on Fe2O3 (R-3c): refractive index 3.01 (at 589 nm, 298 K).", "Measured on Fe2O3 (hematite, R-3c): size of the birefringence 0.28 (at 589 nm, approximate).", "Measured on Fe2O3 (hematite, R-3c): size of the birefringence 0.28 (at 589 nm, uniaxial negative).", "Measured on Fe2O3 (α, R-3c): static permittivity 25 (298 K).", "Measured on Fe2O3 (hematite, R-3c): static permittivity 25 (mineral)."], "ground_state": {"method": "r²SCAN+U", "program": "dft", "energy_above_hull_meV_per_atom": 58, "magnetic_order": "antiferromagnetic"}, "notes_on_the_results": {"notes": ["Perturbation theory here doesn't take r²SCAN+U with spin, so the crystal was relaxed again in PBEsol+U, with a U of 3.5 eV on Fe. These results are for that crystal, and the structure that is given is the one from which it began. The new cell is 0.8% smaller, and its gap on the k-mesh is 1.53 eV.", "Of the 22.2 that the ions add to the mean permittivity, 5.67 comes from the vibration at 272 cm⁻¹ (kinetic energy 64% O and 36% Fe), 5.44 from that at 292 cm⁻¹ (71% O and 29% Fe) and 2.70 from that at 263 cm⁻¹ (78% O and 22% Fe). The lowest vibration that adds 0.1 or more is at 122 cm⁻¹ (75% Fe and 25% O), and adds 0.91. The polar vibrations' mean frequency, weighted by what each adds and taken over inverse squares, is 258 cm⁻¹.", "The lowest optical vibration's kinetic energy is 75% Fe and 25% O, and the highest one's 98% O.", "The structure's symmetry forbids piezoelectricity.", "A separate calculation in HSE06, on the structure that is given, gave a mean electronic permittivity of 6.34. HSE06 was usually the nearer to measurement in our tests on magnets, so this record's electronic permittivity and indices may be too high by more than its known error says.", "The remaining notes are on the crystal's structure and ground state.", "The crystal lies 58 meV per atom above another structure of this formula, a measured one (COD 2101167) in space group R-3c."]}, "run_times": {"this_property": ["PBEsol+U single point (20 atoms, 75 k-points, spin-polarised): 38 s on 4 vCPUs (Intel Xeon).", "PBEsol+U single point (20 atoms, 200 k-points, spin-polarised): 23 s on 16 vCPUs (Intel Xeon).", "PBEsol+U relaxation (20 atoms, 75 k-points, spin-polarised, 6 steps): 28 s on 16 vCPUs (AMD EPYC).", "PBEsol+U single point with band energies, 3 runs (20 atoms, 200 k-points, spin-polarised): from 21 s (bands at 64 k-points) to 68 s (bands at 135 k-points) on 16 vCPUs, summing to 2.1 min.", "PBEsol+U DFPT Γ-point phonons, permittivity and Born charges with their ground state (20 atoms, 90 k-points, 144-point k-mesh for the field's response in a reduced basis, spin-polarised): 24 min on 16 vCPUs (AMD EPYC).", "Together these used 7.2 vCPU-hours."]}}